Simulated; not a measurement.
{"formula": "Cu2NiSnO4", "space_group": "P2/m", "property": "phonon spectrum", "method": {"name": "harmonic phonons by finite displacements in r²SCAN+U", "program": "The DFT code for the forces and phonopy 4.13 for the interpolation, with our own scripts for the force constants and sums", "known_error": "In our tests of r²SCAN on magnetic insulators, mostly with a U, the highest optical frequency at Γ, without any longitudinal shift, was typically 1% from the measured one and at worst 35% (17 crystals), and the entropy, which lacks the spins' part, up to 22% too low (4)."}, "notes": ["The force constants are from frozen waves at 12 distinct wavevectors, on a superlattice that is at least 10 Å across.", "The LO–TO splitting is from Born charges and ε∞ found by perturbation theory with PBEsol+U, on the crystal as relaxed in PBEsol+U, with a U of 6.2 eV on Ni, so the longitudinal modes and the highest frequency are less sure than the rest.", "The optical frequencies at Γ are without the shift of the longitudinal modes.", "The sums over the modes are given whether or not the crystal survives to each temperature, and leave out anharmonicity, thermal expansion and the spins' part.", "An instability between the calculated wavevectors could be missed, as could a weak one to a uniform strain.", "The Debye temperature is that of a Debye spectrum with the same mean frequency, and can lie far from the usual one, which rests on the sound waves.", "The dispersion's lines are in the reciprocal axes of the conventional cell, and run from Γ up to the wave that doubles the primitive cell. A point with * is interpolated, which is least sure for the lowest branches, and can make a real mode imaginary. At ζ = 0 the longitudinal modes have their shift for that direction.", "Wavevectors q are in the reciprocal axes of the conventional cell.", "The values leave out spin–orbit coupling.", "The remaining notes are on the crystal's structure and ground state.", "r²SCAN binds monovalent Cu in oxides too weakly against divalent Cu and the metal, by about 0.1 eV for each Cu atom in our test against measurement. So it makes Cu₂O unstable against CuO and Cu, though the real one is stable.", "In our tests on oxides of divalent Mn or Ni, the gap in r²SCAN with a U was mostly too narrow, by up to 1.8 eV.", "r²SCAN+U can choose the wrong magnetic order, or give one to a crystal that really has none."], "structure": {"cell": {"a": 5.346, "b": 3.16, "c": 6.049, "beta": 107.85}, "sites": [["Cu", "1a", 0, 0, 0], ["Cu", "1e", 0.5, 0.5, 0], ["Ni", "1f", 0, 0.5, 0.5], ["Sn", "1g", 0.5, 0, 0.5], ["O", "2m", 0.1095, 0, 0.3205], ["O", "2n", 0.3986, 0.5, 0.6823]], "relaxed_in": "r²SCAN+U (U = 2.4 eV on Ni)", "starting_structure": "a calculated one from the Materials Project"}, "values": {"has_imaginary_modes": false, "highest_frequency_cm-1": 741, "optical_frequencies_at_gamma_cm-1": [57, 100, 128, 129, 158, 176, 213, 304, 309, 326, 363, 367, 416, 416, 478, 491, 504, 594, 644, 683, 697], "highest_longitudinal_frequency_at_gamma_cm-1": 718, "frequencies_at_zone_boundary_cm-1": {"q = (0, 0, 1/2)": [44, 45, 72, 96, 105, 108, 161, 169, 203, 205, 240, 312, 335, 344, 393, 400, 441, 458, 461, 523, 634, 650, 691, 741], "q = (1/2, 1/2, 1/2)": [53, 58, 93, 102, 127, 147, 167, 202, 208, 218, 301, 317, 337, 389, 396, 431, 453, 486, 490, 531, 608, 624, 662, 699], "q = (0, 1/2, 1/2)": [63, 72, 84, 106, 142, 177, 183, 196, 199, 244, 271, 301, 358, 398, 418, 419, 451, 476, 500, 519, 612, 628, 661, 696], "q = (1/2, 0, 0)": [65, 74, 76, 90, 102, 132, 134, 162, 179, 236, 266, 282, 300, 372, 398, 425, 448, 472, 500, 539, 616, 636, 679, 697], "q = (1/2, 1/2, 0)": [71, 78, 88, 104, 127, 141, 179, 197, 197, 220, 287, 312, 354, 378, 406, 431, 457, 467, 512, 513, 635, 650, 654, 661], "q = (1/2, 0, 1/2)": [76, 86, 90, 101, 113, 140, 147, 164, 180, 228, 256, 274, 329, 350, 399, 426, 449, 454, 481, 547, 616, 626, 678, 721], "q = (0, 1/2, 0)": [77, 83, 83, 91, 106, 157, 166, 220, 220, 256, 267, 280, 354, 388, 426, 450, 458, 468, 488, 525, 631, 650, 657, 657]}, "dispersion_cm-1": {"(ζ, 0, 0)": {"ζ = 0": [0, 0, 0, 57, 100, 128, 129, 158, 176, 215, 304, 309, 329, 363, 367, 416, 462, 478, 504, 510, 594, 657, 685, 697], "ζ = 1/8*": [22, 25, 44, 60, 100, 129, 129, 156, 175, 218, 304, 305, 322, 367, 368, 417, 460, 477, 502, 516, 595, 656, 684, 697], "ζ = 1/4*": [43, 48, 63, 83, 98, 131, 134, 154, 170, 225, 293, 302, 306, 370, 380, 420, 456, 475, 501, 527, 600, 652, 681, 697], "ζ = 3/8*": [60, 67, 69, 94, 99, 132, 135, 164, 165, 234, 275, 290, 301, 372, 393, 423, 450, 473, 500, 536, 609, 643, 679, 697], "ζ = 1/2": [65, 74, 76, 90, 102, 132, 134, 162, 179, 236, 266, 282, 300, 372, 398, 425, 448, 472, 500, 539, 616, 636, 679, 697]}, "(0, ζ, 0)": {"ζ = 0": [0, 0, 0, 57, 101, 128, 130, 157, 178, 213, 304, 309, 326, 363, 413, 416, 416, 491, 504, 534, 594, 644, 683, 697], "ζ = 1/8*": [27, 41, 60, 68, 99, 130, 142, 159, 195, 209, 299, 313, 322, 366, 416, 416, 428, 489, 500, 535, 599, 644, 680, 692], "ζ = 1/4": [58, 65, 76, 90, 92, 138, 162, 189, 201, 233, 278, 301, 336, 376, 418, 422, 452, 485, 491, 535, 612, 644, 673, 679], "ζ = 3/8*": [73, 84, 85, 87, 95, 155, 163, 200, 237, 249, 267, 279, 350, 385, 423, 433, 466, 475, 485, 529, 625, 646, 664, 665], "ζ = 1/2": [77, 83, 83, 91, 106, 157, 166, 220, 220, 256, 267, 280, 354, 388, 426, 450, 458, 468, 488, 525, 631, 650, 657, 657]}, "(0, 0, ζ)": {"ζ = 0": [0, 0, 0, 57, 100, 128, 129, 158, 176, 213, 304, 315, 326, 363, 367, 416, 416, 478, 494, 504, 594, 682, 697, 718], "ζ = 1/8*": [14, 15, 59, 60, 100, 126, 126, 158, 175, 212, 308, 310, 323, 365, 366, 415, 419, 477, 486, 510, 599, 679, 695, 722], "ζ = 1/4*": [28, 28, 66, 98, 116, 118, 119, 159, 172, 210, 292, 316, 318, 359, 375, 412, 426, 472, 473, 516, 610, 671, 693, 731], "ζ = 3/8*": [39, 40, 71, 96, 110, 111, 158, 170, 170, 208, 264, 314, 327, 351, 385, 406, 435, 462, 465, 521, 624, 659, 691, 738], "ζ = 1/2": [44, 45, 72, 96, 105, 108, 161, 169, 203, 205, 240, 312, 335, 344, 393, 400, 441, 458, 461, 523, 634, 650, 691, 741]}}, "density_of_states": {"bin_width_cm-1": 40, "percent_of_modes": [0, 8, 11, 8, 7, 6, 5, 5, 4, 6, 6, 8, 5, 3, 0, 6, 7, 3, 1]}, "mean_frequency_cm-1": 334, "mean_frequency_by_element_cm-1": {"Cu": 160, "Ni": 226, "Sn": 210, "O": 479}, "debye_temperature_of_the_mean_frequency_K": 641, "widest_gap_cm-1": 43, "branch_groups": [{"branches": 20, "range_cm-1": [0, 551], "kinetic_energy_percent": {"O": 42, "Cu": 29, "Ni": 15, "Sn": 15}}, {"branches": 4, "range_cm-1": [594, 741], "kinetic_energy_percent": {"O": 91}}], "zero_point_energy_meV_per_atom": 62.1, "vibrational_free_energy_meV_per_atom": {"50 K": 62, "100 K": 60, "200 K": 48, "298 K": 29, "600 K": -65, "1000 K": -247}, "vibrational_entropy_J_per_K_mol_atoms": {"50 K": 2.0, "100 K": 6.5, "200 K": 15.0, "298 K": 22.0, "600 K": 37.2, "1000 K": 49.4}, "isochoric_heat_capacity_J_per_K_mol_atoms": {"50 K": 4.1, "100 K": 8.9, "200 K": 15.8, "298 K": 19.5, "600 K": 23.3, "1000 K": 24.3}, "isochoric_specific_heat_at_298_K_J_per_g_K": 0.423, "mean_on_site_force_constant_N_per_m": {"Cu": 169, "Ni": 201, "Sn": 419, "O": 237}, "rms_displacement_along_one_axis_at_298_K_Å": {"Cu": 0.111, "Ni": 0.07, "Sn": 0.064, "O": 0.076}, "rms_displacement_along_one_axis_at_0_K_Å": {"Cu": 0.05, "Ni": 0.039, "Sn": 0.031, "O": 0.052}, "rms_displacement_by_axis_at_298_K_Å": {"Cu": {"a": 0.129, "b": 0.127, "c": 0.073}, "Ni": {"a": 0.064, "b": 0.069, "c": 0.077}, "Sn": {"a": 0.062, "b": 0.058, "c": 0.071}, "O": {"a": 0.078, "b": 0.079, "c": 0.07}}}, "ground_state": {"method": "r²SCAN+U", "program": "dft", "energy_above_hull_meV_per_atom": 20, "magnetic_order": "antiferromagnetic"}, "notes_on_the_results": {"notes": ["The zone's boundary is listed only where a wave doubles the cell. The softest mode there has 51% of its kinetic energy on Sn, 24% on Ni and 24% on O, and moves the atoms mostly along b.", "The forces are those of its calculated antiferromagnetic order at 0 K."]}, "run_times": {"this_property": ["r²SCAN+U single point, 103 runs (spin-polarised): from 32 s (16 atoms, 288 k-points) to 6.4 min (64 atoms, 72 k-points) on 16 vCPUs (AMD EPYC), summing to 4.6 h.", "PBEsol+U single point (16 atoms, 48 k-points, spin-polarised): 21 s on 4 vCPUs (AMD EPYC).", "PBEsol+U single point, 2 runs (16 atoms, 192 k-points, spin-polarised): 15 to 18 s each on 16 vCPUs (AMD EPYC).", "PBEsol+U relaxation (16 atoms, 100 k-points, spin-polarised, 6 steps): 20 s on 16 vCPUs (AMD EPYC).", "PBEsol+U single point with band energies, 2 runs (16 atoms, 192 k-points, spin-polarised): 15 s (bands at 10 k-points) and 29 s (bands at 193 k-points) on 16 vCPUs (AMD EPYC).", "PBEsol+U DFPT permittivity and Born charges with their ground state (16 atoms, 192 k-points, further k-points of its own for the field's response, spin-polarised): 2.4 min on 16 vCPUs (AMD EPYC).", "phonopy, phonon spectrum and thermal properties from given force constants (8 atoms): 3 s on 4 vCPUs (AMD EPYC).", "phonopy, phonon density of states from given force constants (8 atoms): 2 s on 4 vCPUs (AMD EPYC).", "phonopy, phonon dispersion from given force constants (8 atoms): 2 s on 4 vCPUs (AMD EPYC).", "Together these used 75 vCPU-hours."]}}